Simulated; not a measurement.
{"formula": "WMo2Fe", "space_group": "Cmmm", "property": "magnetic moments under pressure", "method": {"name": "r²SCAN, from cells of slightly less and more volume with the shape and atoms relaxed, at 0 K", "program": "dft", "known_error": "In our tests of r²SCAN on three strongly magnetic metals, the net moment's fall with pressure was within 12% of the measured one in two of them, but three times too small in YFe₂, and in 29 crystals whose d ln m/d ln V was 1 or more, another meta-GGA found no magnetic order in half, and typically differed by a factor of two in the rest."}, "notes": ["The values leave out spin–orbit coupling.", "The remaining notes are on the crystal's structure and ground state.", "r²SCAN puts the magnetic metals Cr, Fe and Co too low in energy beside many of their compounds, so one that has been made can seem unstable, most of all where that element is among its competing phases.", "r²SCAN can give a metal moments that are too large, or that the real one lacks, and can choose the wrong order."], "values": {"log_moment_slope_with_log_volume": 1.06, "hydrostatic_bulk_modulus_GPa": 246}, "structure": {"cell": {"a": 3.152, "b": 4.341, "c": 8.679}, "sites": [["W", "2a", 0, 0, 0], ["Mo", "4l", 0, 0.5, 0.2597], ["Fe", "2d", 0, 0, 0.5]], "relaxed_in": "r²SCAN", "starting_structure": "a calculated one from the Alexandria database"}, "ground_state": {"method": "r²SCAN", "program": "dft", "energy_above_hull_meV_per_atom": 91, "magnetic_order": "antiferromagnetic"}, "notes_on_the_results": {"notes": ["With 2% less and more volume (steps of 0.02 in ln V), and the shape and atoms relaxed, in the same magnetic order, the pressure changes by +5.15 and −4.70 GPa, which is a bulk modulus of 246 GPa. Each 1% of volume changes a by 0.29%, b by 0.34% and c by 0.37%.", "The integral of the spin density's size, which is 0.81 μB per atom, changes by −2.11% when squeezed and by +2.12% when stretched, so d ln m/d ln V is 1.06."]}, "run_times": {"this_property": ["r²SCAN relaxation in a fixed cell, 6 runs (8 atoms, 972 k-points, spin-polarised): from 25 s to 69 s (both of those: 3 steps) on 16 vCPUs, summing to 4.2 min."]}}